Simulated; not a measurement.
{"material": "amorphous BeSiO₃ on SiGe", "family": "amorphous insulators on silicon, germanium and other cubic channels", "design": {"channel": "SiGe", "host": "Be", "guest": "Si", "share": 0.5, "nitrogen": 0}, "what": "band alignment of amorphous BeSiO₃ and SiGe(001), as the mean of 10 stacks", "method": "A stack is periodic, with two abrupt interfaces on SiGe(001), and has no native oxide, interlayer, hydrogen or fixed charge. The insulator has just enough extra anions to take the electrons of the faces' cut bonds. The channel is an unstrained, ordered cell of eight atoms, and not a random alloy. The insulator was melted and quenched between the faces by the learned potential PET-MAD, with every mass set to 25 u, under restraints that keep the channel whole, its back bonds free of anions, the anions apart and the film unpolarised. Then r²SCAN relaxed it for up to about eight steps at one k-point, with the channel's inner planes held, and lined up the two sides by the potentials at their atoms. The insulator's edges are medians over 6 cells of the glass alone, which PET-MAD quenched and r²SCAN relaxed. They are from PBE0 with 1/ε∞ of exact exchange, in one snapshot of PET-MAD's zero-point and 300 K vibrations. The channel's edges are HSE06's at r²SCAN's lattice, with the valence edge raised as spin–orbit coupling raises r²SCAN's. The code is our DFT code, but for the channel's lattice and spin–orbit shift and the glass's ε∞, which are VASP's. The optical permittivity is from r²SCAN in VASP.", "check_against_measurements": {"summary": "This method failed its check, against internal photoemission from one group on 12 channels and photoemission from seven groups on silicon. Between channels, a change in the insulator's conduction edge over the channel's valence edge was 0.68 eV off (root mean square), where 0.5 was allowed and predicting no change gives 0.70. A change of insulator was 0.69 eV off for electrons, against 0.64, and 0.87 for holes, against 0.92. Without silica, both were about twice as far off as predicting no change. Against internal photoemission, the conduction edges of insulators other than silica lay 0.5 eV too low on silicon, on average, and 0.5 eV too high on germanium. Barriers for holes were 0.7 eV too high on average, and Al₂O₃'s and HfO₂'s on silicon 0.9 to 2.3 eV too high. Nine of the alloy channels weren't compared, SiGe among them. The channel's gap, which the barrier for electrons subtracts, is unchecked, as are the density, the permittivity and the bonds.", "properties": {}}, "caveats": ["The potential feels no long-range field, and it sets where the ions near the interface end up, and so the interface's dipole. Melting eight pairs again in r²SCAN moved their mean barriers by up to 0.7 eV, and the standard errors leave that out.", "A stack has a gap if r²SCAN gives it over 0.3 eV at its one k-point. The others are averaged in, and the mean is unsound if they are the majority.", "By our own rule, a cell is partly crystallised if its cations' strongest Bragg peak is over half a perfect crystal's. Glassy ones have 0.15 to 0.4 of it, and some lie between.", "The hybrid's gaps of these glasses can miss those of real films by about 2 eV either way. Silica's is 9.9 eV against a measured 8.9 (Afanas'ev and Stesmans, 2000)."], "percent_of_stacks_with_a_gap": 90.0, "channel_gap_ev": 0.881, "values": {"electron_barrier_ev": 3.663, "hole_barrier_ev": 4.439, "insulator_gap_ev": 8.983, "density_g_cm3": 2.253, "optical_permittivity": 2.289}, "standard_errors_of_sampling": {"electron_barrier_ev": 0.181, "hole_barrier_ev": 0.216, "insulator_gap_ev": 0.136, "density_g_cm3": 0.016, "optical_permittivity": 0.013}, "standard_deviation_between_stacks_ev": 0.565, "with_the_glass_edges_from": {"r2scan": {"electron_barrier_ev": 2.631, "hole_barrier_ev": 1.999}, "hse06": {"electron_barrier_ev": 2.896, "hole_barrier_ev": 2.863}, "dielectric_dependent_pbe0_at_rest": {"electron_barrier_ev": 3.834, "hole_barrier_ev": 4.542}}, "partly_crystallised_but_counted_with_the_rest": {"stacks": "0 of 10", "cells_of_the_glass": "0 of 6"}, "definitions": "The barrier for holes is the channel's valence edge less the insulator's, and that for electrons is the insulator's conduction edge less the channel's. By our own rule, the glass's valence edge passes over one filled level for every 20 anions, which in oxides usually puts it 0.2 to 0.7 eV under the highest, and with nitrogen can put it further. Its conduction edge passes over up to as many empty levels that are spread over fewer than ten atoms.", "run_times": ["r²SCAN and HSE06 on the channel's crystal in our DFT code (8 atoms): 40 s on 16 vCPUs (AMD EPYC).", "melt, quench and vibrations of the glass with PET-MAD, 6 runs (130 atoms): 3,384 to 3,526 s each on 4 vCPUs (AMD EPYC).", "r²SCAN relaxation of the glass in our DFT code, 6 runs (130 atoms): 120 to 765 s each on 16 vCPUs (AMD EPYC, Intel Xeon).", "levels of the glass in our DFT code, once with HSE06 and twice with dielectric-dependent PBE0, 6 runs (130 atoms): 273 to 659 s each on 16 vCPUs (AMD EPYC, Intel Xeon).", "melt and quench of the insulator on the channel with PET-MAD, 10 runs (254 atoms): 1,217 to 1,879 s each on 16 vCPUs (AMD EPYC).", "r²SCAN relaxation of the stack in our DFT code, 10 runs (254 atoms): 165 to 442 s each on 16 vCPUs (AMD EPYC, Intel Xeon)."]}